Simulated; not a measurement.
{"material": "amorphous Ge₃₅As₃₀Se₃₅", "nominal_atomic_percent": {"As": 30.0, "Ge": 35.0, "Se": 35.0}, "how_its_cells_were_made": "A learned potential (a NEP) cooled 6 melts of about 100 atoms (starting temperature 1200 K) at 0.7 K/ps, under 0.3 GPa, and another, PET-MAD, annealed them. VASP, in r²SCAN+rVV10 without spin, then relaxed each glass's atoms and volume at 0 K. The melts were cooled under a load, which was chosen to bring six trial glasses near their measured densities. So fast a quench leaves more disorder than a real glass has, and the composition may really crystallise or unmix.", "cell": "Number 5 of 6. One cell's values scatter about the glass's.", "atoms_in_the_cell": {"As": 30, "Ge": 35, "Se": 35}, "structure": {"method": "A learned potential's quench, last relaxed in r²SCAN+rVV10 by our DFT code.", "cubic_cell_side_angstrom": 13.847, "positions_angstrom": {"As": [[1.88, 8.27, 9.04], [0.43, 6.46, 8.11], [7.05, 8.78, 3.69], [0.26, 0.83, 6.68], [8.16, 8.23, 5.83], [3.45, 8.36, 1.8], [0.32, 10.08, 0.5], [5.61, 6.08, 1.34], [8.43, 10.24, 7.23], [0.21, 9.17, 2.83], [6.27, 11.09, 10.96], [6.33, 11.5, 6.79], [2.03, 5.24, 6.6], [7.3, 13.49, 7.86], [11.69, 0.88, 12.35], [10.48, 10.21, 13.05], [9.04, 3.98, 5.43], [12.03, 11.37, 0.74], [13.33, 6.97, 1.78], [11.05, 7.8, 13.2], [13.51, 7.9, 13.27], [0.45, 0.69, 9.13], [7.82, 6.65, 0.37], [6.76, 6.33, 3.54], [5.21, 8.12, 8.73], [10.87, 7.54, 1.8], [4.98, 5.94, 5.3], [1.62, 6.7, 4.6], [8.13, 3.16, 7.68], [3.48, 9.35, 7.49]], "Ge": [[3.54, 7.97, 5.43], [11.26, 12.62, 4.58], [3.84, 5.69, 10.05], [6.83, 12.17, 4.35], [10.76, 2.21, 5.09], [10.77, 5.36, 6.56], [11.64, 10.9, 11.02], [6.18, 13.35, 10.06], [7.91, 0.02, 13.55], [13.28, 0.96, 2.3], [5.65, 0.99, 6.76], [11.72, 1.08, 7.03], [0.18, 9.96, 8.5], [2.56, 2.88, 3.94], [0.88, 12.12, 9.5], [9.01, 4.49, 0.1], [3.92, 13.81, 11.14], [13.72, 7.62, 6.01], [2.9, 1.03, 9.11], [5.13, 3.15, 4.12], [0.65, 3.2, 5.8], [11.57, 3.39, 12.42], [4.58, 9.3, 3.66], [5.73, 3.58, 1.7], [7.78, 5.47, 8.44], [8.08, 11.48, 12.62], [2.58, 2.48, 0.74], [6.42, 6.97, 6.99], [5.51, 12.57, 1.39], [6.92, 7.06, 11.97], [10.05, 0.6, 10.56], [4.73, 9.6, 0.22], [11.69, 9.74, 2.51], [1.39, 3.85, 11.51], [7.14, 9.59, 9.24]], "Se": [[10.24, 0.47, 0.32], [6.99, 10.42, 0.84], [4.43, 11.73, 3.68], [2.08, 4.4, 2.01], [8.0, 2.87, 1.53], [6.39, 0.94, 4.49], [12.54, 4.06, 7.37], [3.84, 11.76, 13.58], [11.32, 4.28, 0.79], [4.75, 2.27, 13.75], [9.96, 6.45, 8.54], [6.47, 5.06, 10.57], [2.43, 3.52, 9.35], [13.83, 10.0, 6.15], [3.35, 0.48, 6.78], [9.92, 12.17, 9.91], [11.61, 7.0, 5.04], [13.46, 12.77, 3.72], [8.55, 8.25, 10.73], [11.12, 12.62, 6.94], [2.81, 5.54, 12.32], [12.78, 3.01, 3.92], [4.83, 8.23, 12.04], [9.85, 0.49, 3.73], [12.01, 9.13, 9.51], [5.7, 3.24, 7.46], [13.65, 11.92, 11.66], [2.08, 0.86, 2.5], [1.1, 1.88, 12.83], [10.89, 2.19, 8.99], [10.14, 10.61, 4.1], [9.46, 4.12, 11.61], [7.73, 1.08, 11.29], [13.06, 4.69, 11.09], [3.17, 11.7, 9.98]]}}, "density": {"method": "The volume that VASP's r²SCAN+rVV10 gave after the learned potential's quench.", "known_error": "It was about 4% under the measured density in 32 chalcogenide glasses and films.", "g_per_cm3": 4.72}, "thermal_conductivity": {"method": "Calculated by the harmonic theory of Allen and Feldman, in r²SCAN+rVV10 without spin, by our plane-wave PAW DFT code. That relaxed the cell's atoms again at its volume, to 0.003 eV/Å, and found its force constants by perturbation theory, at 300 eV and Γ. They were interpolated to 4×4×4 wavevectors, with the long-ranged forces of the Born charges. A mode's diffusivity sums its couplings to the others by the heat flux, and we gave that sum's delta function a Gaussian's standard deviation of 0.47 meV, which is four spacings of the lower half of the modes. The modes have Bose–Einstein statistics, and the structure is frozen at every temperature. Anharmonicity, the long free paths of sound waves, any electrons' heat and a film's interfaces are left out.", "known_error": "It usually reads low, and it failed its check on changes. For about 35 chalcogenide glasses and films at room temperature, it gave a median of about 0.75 of the measured value, and 0.6 to 1.15 for eight in ten. Most bulk selenides read about 0.7, as did Ge₂Sb₂Te₅, the best-measured film, while one laboratory's films and two Te-rich glasses mostly read high. It followed the changes among bulk Ge–Ga–Se glasses, but among like tellurides it did worse than assuming none. Other temperatures are unchecked, and many such glasses soften or crystallise below 600 K.", "at_300_k_w_per_m_k": 0.183, "along_x_y_and_z_at_300_k_w_per_m_k": [0.18, 0.179, 0.191], "by_temperature_w_per_m_k": {"100 K": 0.162, "150 K": 0.174, "200 K": 0.179, "250 K": 0.181, "300 K": 0.183, "400 K": 0.185, "500 K": 0.185, "600 K": 0.186}}, "dielectric_response": {"method": "Perturbation theory in r²SCAN+rVV10 by our DFT code, on one shifted k-point, with the ions' part from the harmonic modes at Γ. One soft mode can dominate that part in a cell.", "known_error": "These weren't checked against measurements, and defect levels in a quenched cell's gap can inflate them. In 99 chalcogenide cells the electronic constant was a median 6% above that of a method in VASP, and the static one 9%. In this cell, the program warned that the k-points may be too few for this response.", "electronic_dielectric_constant": 11.6, "static_dielectric_constant": 16.1, "mean_born_charges_e": {"As": -0.24, "Ge": 2.0, "Se": -1.8}}, "run_times": ["r²SCAN+rVV10 relaxation, perturbation theory with a field and Allen–Feldman sums in our DFT code (100 atoms): 1,030 s on 16 vCPUs (AMD EPYC)."]}